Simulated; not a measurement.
{"material": "amorphous SiO₂/largely crystalline HfO₂ with an oxide layer of 50% Be and 50% Ge", "family": "dipole layers between amorphous silica and largely crystalline hafnia", "design": {"dopant": "Be", "codopant": "Ge", "share": 50}, "added_cations_1e14_per_cm2": {"Be": 3.63, "Ge": 3.63}, "method": "Learned potentials made this structure. NEP89 quenched the two films, and PET-MAD relaxed them, and then, with every mass set to 25 u, melted the middle of the stack at 5000 K, held it at 3200 K for 4.5 ps, cooled it to 1400 K in 9 ps and then to 100 K, and relaxed it. r²SCAN at 500 eV (PAW, Γ point, dipole correction) then relaxed it for up to 12 steps, towards 0.12 eV/Å. Atoms tagged 0 stayed where the potentials put them, and those tagged 2 moved as one body. The undoped stacks' and crystalline oxides' values were calculated beforehand in the DFT code, with the same PAW files. A threshold shift is the vacuum step of a blank, which is the same stack with a layer of HfO₂, less this stack's.", "check_against_measurements": "This method missed its check: for six elements, differences between mean shifts were 0.32 V off, where 0.25 was allowed and predicting no change gives 0.44. That supports a large change's direction, and not its size. The other quantities are unchecked. No measured shift was compared for Be. No measured shift was compared for Ge.", "limits": "There is no silicon channel, gate metal or fixed charge, and the layer was put at the interface by hand. The potentials have no explicit long-range electrostatics. PET-MAD's energies favour large dipoles more than r²SCAN's do, so it probably exaggerates differences between layers. The slab's free faces can set its gap. The melt's height is fixed by an assumed volume for each oxide, which the added thickness mostly repeats.", "note": "This is one small glass. Its step scatters from glass to glass by 0.6 to 1.2 V, depending on the layer, so only the mean of many is a prediction. A state's shares are as the DFT code divides it among the atoms, and another division would give other shares.", "zero_of_the_shifts": "The blank only adds HfO₂ to HfO₂, which should shift nothing, yet its vacuum step lies 0.26 ± 0.05 V from that of the stack with no layer, for an unknown cause. So the zero of these shifts is unsure by about that much, and those from the blank were mostly more negative than the measured ones.", "threshold_shift_of_all_cells_V": {"mean": 0.158, "standard_error": 0.072, "cells": 126, "mean_from_the_stack_with_no_layer": 0.423}, "r2SCAN": {"vacuum_step_hafnia_less_silica_eV": -0.213, "slab_gap_eV": 3.62, "highest_filled_state_shares": {"O": 0.92, "Si": 0.01, "Hf": 0.01, "Ge": 0.0, "Be": 0.06}, "lowest_empty_state_shares": {"O": 0.64, "Si": 0.14, "Hf": 0.05, "Ge": 0.16, "Be": 0.0}, "threshold_shift_V": -0.762, "largest_force_left_eV_per_angstrom": 0.106, "dopants": {"Be": {"effective_coordination_number": 3.27, "oxygen_bond_angstrom": 1.587, "share_of_its_oxygens_on_Si": 0.27, "share_of_its_oxygens_on_Hf": 0.64}, "Ge": {"effective_coordination_number": 3.91, "oxygen_bond_angstrom": 1.747, "share_of_its_oxygens_on_Si": 0.38, "share_of_its_oxygens_on_Hf": 0.38}}, "Si_O_Si_bridges": 43, "oxygens_on_one_Si": 9, "O_O_bonds": 0}, "structure_from_the_learned_potentials": {"cell_angstrom": [10.5, 10.5, 29.0], "elements": "O O O O O O Si O Si Si Si O O O O O Si Si Si O O O O O O Si Si Si O O O Si O O O O Si O O O O Si O O O O Si Si O O Si Si O O Si O O O O O Si Si Si Si O O O Si O O O Si O O Hf O O Hf O Hf O O O Hf O Hf O O O O Hf O Hf Hf Hf Hf O O O O O O Hf O O O Hf O Hf O O O O Hf O O Hf Hf O O O Hf O O Hf O Hf O O O Hf Hf O O O Hf Hf O O O O Hf O O Ge O O Ge O O Ge O O Be O Be Be O O O O O Be Ge", "tags": "10111001101101000101001001100010000101111001000010001111001111100101010121112212222122111221211121121122211112112222121221122112211122122111222111111111111111111111", "positions_angstrom": [[7.892, 2.442, 10.36], [5.072, 6.774, 6.775], [4.614, 6.876, 10.303], [6.486, 3.311, 12.566], [0.69, 8.45, 12.304], [7.881, 7.636, 6.438], [1.552, 8.604, 6.78], [6.315, 8.608, 11.28], [3.958, 5.362, 10.111], [4.148, 9.952, 6.613], [7.347, 9.958, 11.297], [4.591, 7.281, 13.55], [2.979, 3.093, 6.682], [4.909, 4.238, 10.809], [3.766, 5.393, 8.505], [9.77, 1.144, 8.87], [4.413, 2.364, 6.914], [4.701, 0.697, 11.974], [8.202, 1.289, 9.274], [2.59, 4.968, 10.845], [1.189, 4.68, 8.264], [5.832, 3.13, 6.606], [1.092, 2.815, 11.863], [2.469, 7.542, 7.645], [9.342, 5.638, 5.717], [0.334, 7.082, 11.548], [4.928, 3.651, 12.349], [9.357, 4.074, 6.164], [6.7, 7.83, 8.63], [0.802, 9.751, 7.644], [0.978, 6.86, 10.071], [0.252, 5.694, 9.125], [4.373, 0.968, 6.066], [9.897, 6.681, 8.125], [2.63, 5.498, 6.182], [6.992, 6.161, 10.81], [3.447, 0.871, 9.067], [8.642, 4.478, 11.94], [0.5, 10.059, 10.361], [8.845, 2.066, 12.768], [7.952, 6.384, 13.45], [7.42, 2.819, 6.886], [1.883, 1.278, 8.884], [4.893, 5.71, 15.74], [0.444, 3.66, 6.076], [4.423, 2.023, 8.502], [1.805, 4.212, 6.807], [0.62, 0.262, 8.883], [6.151, 2.056, 16.636], [3.784, 10.035, 8.206], [9.432, 7.019, 6.585], [6.34, 7.835, 7.052], [4.256, 2.152, 12.529], [10.285, 4.601, 10.207], [6.159, 7.352, 10.129], [0.708, 5.822, 12.538], [8.34, 2.939, 5.478], [7.462, 1.465, 7.819], [4.415, 9.864, 12.911], [3.887, 0.511, 10.59], [3.979, 5.966, 14.423], [8.178, 6.018, 11.925], [5.397, 8.609, 13.222], [3.541, 6.37, 7.23], [8.438, 3.956, 7.562], [7.638, 10.349, 9.768], [2.795, 9.296, 5.908], [7.912, 3.056, 11.88], [5.598, 9.187, 6.488], [8.805, 9.77, 11.964], [0.24, 7.899, 6.041], [10.448, 9.831, 11.868], [7.795, 3.097, 21.504], [2.426, 6.312, 14.795], [2.254, 6.561, 19.352], [8.918, 4.742, 19.836], [7.795, 10.098, 21.505], [3.957, 1.344, 22.001], [3.721, 3.091, 17.891], [1.291, 6.592, 23.096], [7.839, 1.346, 23.462], [10.323, 6.594, 21.703], [10.322, 3.094, 21.705], [7.69, 2.953, 19.484], [2.586, 4.843, 23.473], [1.292, 3.092, 23.097], [4.217, 4.691, 13.377], [7.508, 4.154, 15.086], [9.459, 8.271, 14.651], [7.838, 4.845, 23.46], [6.546, 3.092, 23.091], [0.51, 8.689, 16.527], [9.209, 4.844, 21.989], [10.026, 4.882, 18.004], [4.624, 4.969, 18.038], [7.536, 10.089, 19.386], [0.145, 1.343, 23.517], [0.523, 2.989, 14.493], [9.763, 5.494, 15.751], [5.399, 1.342, 23.522], [8.436, 3.473, 17.625], [5.771, 9.862, 18.258], [1.292, 10.092, 23.097], [0.145, 4.844, 23.519], [2.545, 6.596, 21.515], [6.289, 4.534, 19.308], [0.59, 6.903, 15.486], [1.224, 8.421, 19.369], [2.245, 2.977, 19.354], [10.321, 10.093, 21.706], [3.745, 1.342, 19.879], [1.219, 1.315, 19.346], [5.07, 10.093, 21.71], [6.546, 6.592, 23.09], [2.586, 1.346, 23.474], [5.398, 8.342, 23.522], [4.846, 1.203, 18.026], [9.209, 1.343, 21.989], [0.426, 0.391, 13.008], [2.544, 3.098, 21.514], [7.796, 6.597, 21.504], [7.275, 6.385, 19.428], [3.794, 8.407, 19.796], [2.586, 8.345, 23.471], [3.958, 8.343, 22.0], [9.007, 8.587, 19.927], [10.047, 8.173, 18.296], [5.399, 4.843, 23.522], [7.838, 8.344, 23.459], [0.751, 6.505, 17.582], [2.378, 10.192, 19.365], [9.638, 9.936, 15.773], [0.144, 8.342, 23.519], [5.07, 3.093, 21.71], [0.75, 0.607, 15.952], [6.546, 10.092, 23.091], [9.209, 8.343, 21.989], [1.109, 4.758, 19.378], [8.836, 1.29, 19.862], [6.383, 1.463, 19.377], [5.07, 6.592, 21.708], [3.957, 4.842, 22.001], [2.544, 10.099, 21.515], [3.654, 4.924, 19.862], [0.061, 2.105, 13.08], [7.428, 6.88, 15.672], [8.932, 1.634, 15.781], [1.048, 4.475, 11.435], [3.316, 6.38, 17.788], [6.347, 0.601, 11.876], [0.197, 2.227, 16.052], [3.283, 0.028, 17.685], [8.788, 6.597, 18.146], [5.197, 8.669, 19.112], [6.789, 8.852, 13.902], [8.181, 5.573, 15.096], [6.14, 6.532, 16.31], [5.989, 6.529, 17.845], [0.689, 3.266, 17.328], [6.505, 8.227, 19.826], [8.773, 9.698, 17.568], [9.246, 7.057, 11.278], [7.869, 7.695, 14.404], [7.607, 2.843, 16.146]]}, "structure_after_r2SCAN": {"cell_angstrom": [10.5, 10.5, 29.0], "elements": "O O O O O O Si O Si Si Si O O O O O Si Si Si O O O O O O Si Si Si O O O Si O O O O Si O O O O Si O O O O Si Si O O Si Si O O Si O O O O O Si Si Si Si O O O Si O O O Si O O Hf O O Hf O Hf O O O Hf O Hf O O O O Hf O Hf Hf Hf Hf O O O O O O Hf O O O Hf O Hf O O O O Hf O O Hf Hf O O O Hf O O Hf O Hf O O O Hf Hf O O O Hf Hf O O O O Hf O O Ge O O Ge O O Ge O O Be O Be Be O O O O O Be Ge", "tags": "10111001101101000101001001100010000101111001000010001111001111100101010121112212222122111221211121121122211112112222121221122112211122122111222111111111111111111111", "positions_angstrom": [[7.869, 2.456, 10.327], [5.072, 6.774, 6.775], [4.628, 6.848, 10.31], [6.48, 3.283, 12.536], [0.697, 8.422, 12.281], [7.881, 7.636, 6.438], [1.552, 8.604, 6.78], [6.344, 8.578, 11.246], [3.96, 5.341, 10.113], [4.148, 9.952, 6.613], [7.348, 9.93, 11.282], [4.585, 7.255, 13.535], [2.979, 3.093, 6.682], [4.906, 4.197, 10.778], [3.766, 5.393, 8.505], [9.77, 1.144, 8.87], [4.413, 2.364, 6.914], [4.701, 0.668, 11.966], [8.202, 1.289, 9.274], [2.585, 4.936, 10.822], [1.189, 4.68, 8.264], [5.832, 3.13, 6.606], [1.058, 2.773, 11.796], [2.469, 7.542, 7.645], [9.342, 5.638, 5.717], [0.344, 7.054, 11.532], [4.922, 3.618, 12.325], [9.357, 4.074, 6.164], [6.7, 7.83, 8.63], [0.802, 9.751, 7.644], [1.004, 6.844, 10.056], [0.252, 5.694, 9.125], [4.373, 0.968, 6.066], [9.897, 6.681, 8.125], [2.63, 5.498, 6.182], [7.02, 6.118, 10.74], [3.447, 0.871, 9.067], [8.648, 4.457, 11.925], [0.499, 10.022, 10.334], [8.838, 2.019, 12.703], [7.93, 6.399, 13.381], [7.42, 2.819, 6.886], [1.883, 1.278, 8.884], [4.9, 5.656, 15.687], [0.444, 3.66, 6.076], [4.423, 2.023, 8.502], [1.805, 4.212, 6.807], [0.62, 0.262, 8.883], [6.135, 2.033, 16.546], [3.784, 10.035, 8.206], [9.432, 7.019, 6.585], [6.34, 7.835, 7.052], [4.255, 2.122, 12.516], [10.276, 4.587, 10.181], [6.17, 7.33, 10.125], [0.707, 5.789, 12.512], [8.34, 2.939, 5.478], [7.462, 1.465, 7.819], [4.407, 9.836, 12.894], [3.887, 0.49, 10.578], [3.975, 5.929, 14.391], [8.186, 5.998, 11.88], [5.378, 8.596, 13.264], [3.541, 6.37, 7.23], [8.438, 3.956, 7.562], [7.649, 10.347, 9.758], [2.795, 9.296, 5.908], [7.908, 3.044, 11.86], [5.598, 9.187, 6.488], [8.808, 9.726, 11.94], [0.24, 7.899, 6.041], [10.447, 9.796, 11.843], [7.787, 3.065, 21.459], [2.426, 6.278, 14.748], [2.267, 6.537, 19.299], [8.926, 4.704, 19.785], [7.786, 10.066, 21.459], [3.948, 1.311, 21.956], [3.719, 3.057, 17.851], [1.283, 6.56, 23.051], [7.83, 1.313, 23.416], [10.315, 6.562, 21.657], [10.314, 3.062, 21.659], [7.685, 2.922, 19.444], [2.578, 4.811, 23.427], [1.283, 3.06, 23.052], [4.205, 4.667, 13.331], [7.537, 4.122, 15.006], [9.442, 8.25, 14.61], [7.83, 4.812, 23.414], [6.538, 3.059, 23.046], [0.497, 8.672, 16.482], [9.2, 4.811, 21.944], [10.03, 4.85, 17.971], [4.636, 4.917, 18.021], [7.536, 10.062, 19.34], [0.137, 1.31, 23.472], [0.508, 2.969, 14.432], [9.762, 5.488, 15.685], [5.391, 1.31, 23.477], [8.412, 3.463, 17.568], [5.772, 9.833, 18.211], [1.284, 10.059, 23.052], [0.136, 4.812, 23.473], [2.537, 6.564, 21.47], [6.292, 4.504, 19.291], [0.594, 6.884, 15.467], [1.231, 8.397, 19.308], [2.253, 2.942, 19.325], [10.313, 10.06, 21.66], [3.751, 1.301, 19.822], [1.226, 1.288, 19.275], [5.061, 10.06, 21.664], [6.537, 6.559, 23.045], [2.578, 1.314, 23.428], [5.39, 8.309, 23.477], [4.842, 1.17, 17.956], [9.2, 1.311, 21.944], [0.436, 0.366, 12.955], [2.535, 3.065, 21.468], [7.788, 6.564, 21.459], [7.286, 6.358, 19.387], [3.804, 8.381, 19.743], [2.578, 8.313, 23.426], [3.95, 8.31, 21.954], [9.004, 8.558, 19.879], [10.043, 8.149, 18.261], [5.39, 4.81, 23.477], [7.83, 8.312, 23.413], [0.755, 6.477, 17.539], [2.389, 10.164, 19.314], [9.621, 9.907, 15.747], [0.136, 8.309, 23.474], [5.061, 3.06, 21.664], [0.742, 0.582, 15.865], [6.537, 10.059, 23.046], [9.201, 8.31, 21.943], [1.118, 4.722, 19.32], [8.825, 1.258, 19.808], [6.378, 1.449, 19.294], [5.062, 6.559, 21.662], [3.948, 4.81, 21.955], [2.535, 10.066, 21.47], [3.657, 4.893, 19.818], [0.049, 2.068, 13.038], [7.417, 6.833, 15.623], [8.924, 1.606, 15.727], [1.042, 4.441, 11.412], [3.333, 6.335, 17.743], [6.342, 0.57, 11.853], [0.186, 2.197, 15.988], [3.278, -0.005, 17.619], [8.798, 6.569, 18.104], [5.203, 8.638, 19.062], [6.782, 8.848, 13.897], [8.196, 5.543, 15.073], [6.14, 6.47, 16.272], [6.0, 6.474, 17.796], [0.669, 3.245, 17.253], [6.505, 8.185, 19.766], [8.761, 9.674, 17.534], [9.265, 7.021, 11.223], [7.867, 7.673, 14.379], [7.6, 2.824, 16.089]]}, "run_times": ["melt and quench of 2 cells with the learned potential PET-MAD, 64 runs (164 atoms): 3,076 to 6,267 s each on 4 vCPUs (AMD EPYC).", "r²SCAN relaxation, 128 runs (164 atoms): 103 to 547 s each on 16 vCPUs (AMD EPYC, Intel Xeon).", "HSE06 single point, 4 runs (164 atoms): 415 to 1,285 s each on 16 vCPUs (AMD EPYC, Intel Xeon)."]}